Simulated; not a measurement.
{"formula": "TlIn3S5", "space_group": "C2/m", "property": "lattice thermal conductivity", "of": {"temperature_K": 600}, "method": {"name": "the phonons' Boltzmann equation with three-phonon, four-phonon and isotope scattering, and wave-like tunnelling between branches, on forces from r²SCAN", "program": "The DFT code, phono3py 4.13 and FourPhonon 1.3, with our own scripts for the force constants", "known_error": "In our tests near 300 K, some in PBEsol, crystals that were too anharmonic for this method or had imaginary modes came out at 0.3 to 4 times the measured value."}, "notes": ["An element's sites are numbered in the order in which the structure lists them.", "Wavevectors q are in the reciprocal axes of the conventional cell.", "The vibrations are calculated without spin–orbit coupling, which can shift them with such heavy atoms.", "The remaining notes are on the crystal's structure and ground state.", "The gap in r²SCAN is typically 20 to 30% too narrow, by our tests."], "caution": "Some of these results are doubtful; see the notes after them.", "values": {"conductivity_W_per_m_K": null}, "structure": {"cell": {"a": 20.585, "b": 3.86, "c": 12.926, "beta": 121.52}, "sites": [["Tl", "4i", 0.2372, 0, 0.2987], ["In", "2a", 0, 0, 0], ["In", "2c", 0, 0, 0.5], ["In", "4i", 0.3374, 0, 0.0986], ["In", "4i", 0.4537, 0, 0.6947], ["S", "4i", 0.0725, 0, 0.8894], ["S", "4i", 0.113, 0, 0.4498], ["S", "4i", 0.239, 0, 0.8709], ["S", "4i", 0.4128, 0, 0.8442], ["S", "4i", 0.4357, 0, 0.3435]], "relaxed_in": "r²SCAN", "starting_structure": "a measured one from the Crystallography Open Database"}, "ground_state": {"method": "r²SCAN", "program": "dft", "energy_above_hull_meV_per_atom": 0, "magnetic_order": "none"}, "notes_on_the_results": {"notes": ["The conductivity isn't settled, since at 600 K the calculated widths of its phonons are on average 13.4% of their frequencies, and we trust this perturbation theory only up to 8%. The fitted force constants give no imaginary phonon.", "The solution itself came to 0.48 W/(m K), as a mean over directions. That and the figures below may be far off, and count as no values. In our tests, crystals that were too anharmonic mostly came out at 0.4 to 0.9 times their measured conductivities, but CuI at 4 times. The force constants were fitted to the forces in 78 randomly displaced supercells, with Born charges found by perturbation theory with r²SCAN.", "By direction, the solution came to 0.36 W/(m K) along a, 0.68 along b and 0.46 along c, and its principal values are 0.31, 0.46 and 0.68. The lowest lies 5° from the normal to b and c.", "The heat capacity is 1.67 MJ/(m³ K). In displacements as large as classical thermal motion's, the cubic forces are 27% of the harmonic ones. The strongest bonds set that figure, which says little of a loosely held atom. Over all the modes, most of which carry little heat, the phonons' widths are on average 13.4% of their frequencies. Four-phonon collisions make 30% of the scattering of those that carry the heat.", "Half of the heat is carried by phonons below 65 cm⁻¹, and nine tenths below 214, in a spectrum that reaches 348. Half is carried by free paths of over 0.97 nm, in modes that hold 4.9% of the heat capacity. Half is carried by phonons that are faster than 1.3 km/s, and half by those that live longer than 0.76 ps. These medians follow whichever modes still carry the heat, so more scattering can raise them. Those figures are of the mean over directions. In the worst one, half of the heat is carried by modes that hold 0.32% of the heat capacity, and the carriers' velocities have a median component that way of 0.86 km/s, and their lifetimes a median of 2.3 ps. In the best, those are 4.3%, 1.2 km/s and 0.68 ps.", "By frequency, in steps of 50 cm⁻¹ from zero, the shares of the heat are 41, 29, 13, 5, 5 and 4%, with 2% above 300. By branch, counted from the lowest at each wavevector, the first 6 carry 10, 10, 7, 1, 1 and 2%, and the other 48 together 68%.", "These are the 8 modes with the largest shares of the heat on this mesh of 390 wavevectors, each with its number of equivalent wavevectors, its frequency, speed and lifetime, and their joint share: branch 3 at q = (1/3, 0, 0), ×2, 18 cm⁻¹, 2.4 km/s, 8.2 ps, 2.1%; branch 2 at q = (0, 1/13, 1/5), ×4, 18 cm⁻¹, 1.7 km/s, 9.1 ps, 2.1%; branch 2 at q = (0, 1/13, 0), ×2, 13 cm⁻¹, 1.9 km/s, 9.8 ps, 2.0%; branch 1 at q = (1/3, 0, −1/5), ×2, 10 cm⁻¹, 1.3 km/s, 22 ps, 1.7%; branch 3 at q = (0, 1/13, 0), ×2, 23 cm⁻¹, 2.4 km/s, 4.6 ps, 1.4%; branch 3 at q = (1/3, 0, −1/5), ×2, 20 cm⁻¹, 2.4 km/s, 5.1 ps, 1.3%; branch 2 at q = (0, 0, 1/5), ×2, 11 cm⁻¹, 1.4 km/s, 14 ps, 1.2%; branch 2 at q = (1/3, 0, −1/5), ×2, 11 cm⁻¹, 1.6 km/s, 9.7 ps, 1.1%. The modes nearest Γ also stand for the longer waves that the mesh misses, so their shares, and those of the lowest frequencies, depend on the mesh. The four-phonon rates are sampled at random, so the lifetime and share of a mode that is scattered mostly that way can be far off.", "It would be 25% higher without four-phonon scattering, the same with one isotope of each element, and the same by relaxation times, which treat every collision as resisting the flow. Tunnelling between modes gives 61% of it, or 0.29 W/(m K), which is left out of the shares of the heat above. Our own correction for the longest sound waves, which phono3py's mesh samples poorly, gives 3% of the conductivity. In grains of 100 nm, whose walls scatter every phonon, it is 0.48 W/(m K), or 100% as much. That includes 0.29 W/(m K) of tunnelling, which was calculated again with the walls' scattering added to the modes' widths. Of the heat in those grains, tunnelling aside, half is carried below 69 cm⁻¹ and nine tenths below 218, and the lowest three branches carry 25%. With tunnelling, the conductivity within such a grain is 0.36 W/(m K) along a, 0.67 along b and 0.45 along c. Tunnelling isn't calculated again for the mean values without four-phonon scattering and with one isotope of each element, but is held at 0.29 W/(m K).", "By the fitted force constants, the lowest optical mode at Γ is 23 cm⁻¹, moving the atoms mostly along b, with 99% of its kinetic energy on Tl; and the lowest mode of the waves that double the cell, at q = (1, 0, 1/2), is 14 cm⁻¹, with 55% of its kinetic energy on In (25% on In3 and 16% on In2), 24% on S and 21% on Tl. Under 40 cm⁻¹ the fit can be off by tens of cm⁻¹, and can hide a weak instability. A mode can be low because its atoms are heavy, so these shares needn't show which atom is held most loosely.", "At 600 K its phonons are strongly damped. Heat then also shifts their frequencies, which is left out, and can change the value by a third or more.", "A separate calculation of its harmonic spectrum, by frozen waves, found no imaginary mode at its own wavevectors."]}, "run_times": {"this_property": ["Drawing of randomly displaced supercells: 2 s on 4 vCPUs (AMD EPYC).", "r²SCAN single point, 82 runs: from 8 s (54 atoms, 5 k-points) to 41 s (90 atoms, 12 k-points) on 16 vCPUs, summing to 26 min.", "r²SCAN DFPT permittivity and Born charges with their ground state (18 atoms, 40 k-points, further k-points of its own for the field's response): 81 s on 4 vCPUs (AMD EPYC 9R45).", "phono3py and FourPhonon, phonon Boltzmann transport with three-phonon scattering and randomly sampled four-phonon processes, after a fit of force constants to given forces (18 atoms, 390 three-phonon q-points): 6.9 min on 16 vCPUs (Intel Xeon).", "Together these used 8.9 vCPU-hours."]}}